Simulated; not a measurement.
{"formula": "Hg2GeSe", "space_group": "Pmn2_1", "property": "orbital make-up of the electronic states", "method": {"name": "r²SCAN+rVV10, with Löwdin's projections of the states", "program": "our DFT code", "known_error": "In our tests on 61 crystals, our DFT code and VASP agreed within 0.05 eV on a centre and 1 point on a share nine times in ten, but another choice of orbitals often changes a share by 10 to 60% of itself, and typically moves a centre by 0.1 eV, or by 0.3 for an early metal's d and 0.7 for a metal's p."}, "notes": ["Our DFT code projects the states on free atoms' orbitals, made orthogonal by Löwdin's method, and our own script averages over energy, so counts and shares are approximate.", "A shell's centre is the mean energy of the middle 80% of its filled states, over all its element's atoms, and its marks are the means around their 10% and 90% points. Its count includes its share of the bonds, so a formally empty shell has one too.", "Energies are from the Fermi level, and states are counted down to −17 eV. A shell may have gaps between its marks, so its centre is a mean and needn't be a level. Weight in a distant band can pull a mark far out, and the centre too.", "Densities of states are of both spins, and are converged to about 5%, except beside narrow peaks and in dips. Those at the Fermi level are averaged over about 0.1 eV, so beside a steep edge they take in its tail.", "These states are calculated without spin–orbit coupling, which would split Hg 5d and Se 4p."], "caution": "Some of these results are doubtful; see the notes after them.", "structure": {"cell": {"a": 3.783, "b": 11.922, "c": 4.417}, "sites": [["Hg", "2a", 0, 0.108, -0.0014], ["Hg", "2a", 0, 0.8507, 0], ["Ge", "2a", 0, 0.6113, 0.9465], ["Se", "2a", 0, 0.3923, 1.0578]], "relaxed_in": "r²SCAN+rVV10", "starting_structure": "a calculated one from the Alexandria database"}, "values": {"filled_shells": {"Hg 5d": {"electrons_per_atom": 10.0, "centre_eV": -7.18, "lower_mark_eV": -8.1, "upper_mark_eV": -6.3}, "Ge 4s": {"electrons_per_atom": 1.8, "centre_eV": -7.58, "lower_mark_eV": -11.6, "upper_mark_eV": -1.5}, "Ge 4p": {"electrons_per_atom": 2.2, "centre_eV": null, "lower_mark_eV": null, "upper_mark_eV": -1.5}, "Se 4p": {"electrons_per_atom": 4.3, "centre_eV": -3.71, "lower_mark_eV": -7.7, "upper_mark_eV": -1.4}}, "states_at_the_fermi_level_per_eV_per_atom": 0.15, "mean_states_per_eV_per_atom_in_ranges_from_the_fermi_level": {"−1.5 to 0 eV": 0.28, "−0.3 to 0 eV": 0.2, "0 to 0.3 eV": 0.13, "0 to 1.5 eV": 0.27}, "shares_at_the_fermi_level_percent": {"Se 4p": 12, "Ge 4p": 10, "Ge 4s": 5, "Hg 5d": 2, "the rest": 71}, "states_at_the_fermi_level_per_eV_per_atom_of_its_element": {"Hg 5d": 0.007, "Ge 4s": 0.029, "Ge 4p": 0.057, "Se 4p": 0.069}}, "ground_state": {"method": "r²SCAN+rVV10", "program": "our DFT code", "energy_above_hull_meV_per_atom": 42, "magnetic_order": "none"}, "notes_on_the_results": {"notes": ["Part of Ge 4p lies far down, among the s bands, which pull its lower mark down to −11.9 eV, and can pull its centre too, which comes out at −4.34 eV, so neither is given as a value.", "Within 1.5 eV of the Fermi level the density of states, per eV and atom and averaged over about 0.1 eV, is highest (0.45) at the upper end of that range. Within 1.5 eV of the Fermi level it is lowest (0.13) at +0.15 eV.", "The rest of the states lies in shells that aren't named, such as most elements' outer s, or in no orbital, as between the atoms. At the Fermi level it is so large that the named shells are a poor description. Most metals' empty p shells aren't projected on, so their neighbours' counts and shares take in part of that weight.", "The remaining notes are on the crystal's structure and ground state.", "The crystal's relaxation moved far from the starting structure."]}, "run_times": {"this_property": ["Our DFT code, r²SCAN+rVV10 single point with density of states (8 atoms, 216 k-points, 1,530-point k-mesh for the density of states): 26 s on 16 vCPUs (AMD EPYC)."]}}